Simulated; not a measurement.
{"formula": "Ba3HfF10", "space_group": "Cmcm", "property": "point defect", "of": {"defect": "K on Ba's site", "site": ["Ba", "4c", 0, 0.1117, 0.25]}, "method": {"name": "r²SCAN supercell at one k-point, searched from several starting structures in PBEsol, corrected for its size, and set against HSE06's band edges", "program": "VASP 6.6.1, with our DFT code for the band edges and the permittivity, and pydefect 0.10.1 for the correction", "known_error": "Twenty-four acceptors' levels were 0.26 eV from measured ones on average, and mostly too deep, and localised holes were up to 0.8 eV too deep; formation energies were 0.5 eV off for Schottky and Frenkel pairs, nearly all in halides, and a like calculation of neutral oxygen vacancies was 0.8 eV off."}, "notes": ["Charges from +1 to −1 were calculated, in a supercell of 56 atoms whose images lie 10.6 Å apart. There, at one mean-value k-point, away from Γ, VASP relaxed nine defect structures with PBEsol, and then, with r²SCAN, the best at each charge that the defect held. A relaxation stops, often at its first step in the second functional, once it is predicted to gain under 4 meV more in the first or 8 meV in the second, and that gain is counted. One that runs out of steps may have up to 50 meV left. The size correction (after Kumagai and Oba) uses a static permittivity of 8.1 to 13.9 by axis. Of two sites it is on the one that is lowest at a charge of −1, by 0.11 eV in PBEsol. Its other charges were started only there, and on another site its levels may differ.", "The remaining notes are on the crystal's structure and ground state.", "The gap of a halide in r²SCAN is typically 25 to 35% too narrow, by our tests."], "caution": "Some of these results are doubtful; see the notes after them.", "values": {"host_band_gap_eV": 8.95, "stable_charges": [0, -1], "further_charges_may_be_stable": true, "transition_levels": [{"charges": "0/-1", "above_valence_band_eV": 2.57, "below_conduction_band_eV": 6.38, "kind": "hole localised at the defect"}], "formation_energy_with_fermi_level_at_valence_band_top_eV": {"0": 0.26, "-1": 2.83}, "formation_energy_with_fermi_level_in_mid_gap_eV": -1.65, "growth_for_these_energies": {"favours_the_defect": "most", "chemical_potentials_from_elements_at_0_K_eV": {"K": -4.92, "Ba": -10.37}, "in_equilibrium_with": ["F₂ gas at 1000 K and 1 bar", "solid BaF₂ from the Materials Project", "solid Ba₂HfF₈ (structure by analogy)", "solid K₃HfF₇ (structure by analogy)"]}, "unpaired_electrons": {"0": 1, "-1": 0}, "capture_of_a_carrier": {"charge_before": 0, "captures": "electron", "zero_phonon_line_eV": 6.38, "relaxation_energy_eV": 3.09, "mean_phonon_energy_meV": 44, "huang_rhys_factor": 70.9, "classical_barrier_to_nonradiative_capture_eV": 0.88, "emission_peak_if_radiative_eV": 3.3, "emission_width_at_300_K_eV": 1.04}}, "structure": {"cell": {"a": 10.964, "b": 13.302, "c": 6.084}, "sites": [["Ba", "4c", 0, 0.1117, 0.25], ["Ba", "8g", 0.2133, 0.3884, 0.25], ["Hf", "4c", 0, 0.68, 0.25], ["F", "8e", 0.1387, 0, 0], ["F", "8f", 0, 0.3976, 0.0394], ["F", "8g", 0.1621, 0.5961, 0.25], ["F", "16h", 0.1165, 0.2315, 0.5412]], "relaxed_in": "r²SCAN", "starting_structure": "a guess, made by putting other elements into another crystal's structure, and relaxing or resizing it with learned potentials"}, "ground_state": {"method": "r²SCAN", "program": "our DFT code", "energy_above_hull_meV_per_atom": 4, "magnetic_order": "none"}, "notes_on_the_results": {"notes": ["Aligned by the mean electrostatic potential, HSE06's valence-band top lies 1.06 eV below r²SCAN's, and its conduction-band bottom 0.57 eV above r²SCAN's, whose gap is 7.33 eV with the supercell's settings. These values leave out spin–orbit coupling, which hardly changes the ground state's gap. Unless it is said below, a deep level stays put while those edges move, so its depth changes by that edge's shift.", "At the level (0/−1) the hole is localised on a pair of F that were 2.88 Å apart. Its energy is taken from the orbital that it empties, in the distorted cell with that orbital filled, since r²SCAN would spread it out, and moves with the valence-band top from r²SCAN to HSE06. It isn't known whether the defect can turn positive, since no starting structure put a second hole into the first one's distortion.", "At a charge of −1, it has 8 F at 2.69 to 2.76 Å, where Ba had 8 F at 2.61 to 2.70 Å. At a charge of 0 the defect has the localised hole. It is shared by two F, which close from 2.88 to 1.97 Å and hold 52% and 45% of its orbital.", "These energies put the crystal 4 meV per atom above its competing phases of other formulas, which is within the functional's error, so it is taken as level with them, which narrows the chemical potentials' range or fixes them.", "At a charge of 0 the defect can capture an electron from the conduction-band bottom, which frees 6.38 eV. The atoms then move, by 7.3 amu^½ Å in mass-weighted distance, and give 3.09 eV to phonons, so the emission peaks at 3.30 eV. Of that relaxation, 0.55 eV is the correction for the cell's size, mostly for the ions' polarisation beyond it. The motion and its forces are only those within the cell. By the forces that set off that motion, the phonons' mean energy is 44 meV, and so the Huang–Rhys factor is 71. That makes the band 0.86 eV wide at half its height in the cold, and 1.04 eV at 300 K. The two states' parabolas cross 0.88 eV up, which is the classical barrier to capture without light. Any error in HSE06's gap passes into these energies. Stiff modes rule the phonons' mean energy, so the Huang–Rhys factor is a lower bound. The electron is taken from its band's edge, though by this method it first traps itself in this crystal, by 1.39 eV, which would lower the zero-phonon line by as much. In our tests in GaN, this method's emission peaks were 0.15 to 0.9 eV too low.", "By this method a hole also traps itself in the perfect crystal, by 1.91 eV, so no more than the rest of its depth binds it to the defect.", "F₂ is taken as no richer than at 1000 K and 1 bar, and all else is at 0 K. With the Fermi level less than 6.12 eV below the conduction-band bottom its energy is below zero, so it would form until it had pushed the Fermi level back.", "Only the nearest neighbours are listed, so longer bonds may be left out. HSE06 often makes so wide a gap too narrow, by a few tenths of an eV or, in the widest, by over 2 eV, so levels may lie further from one edge or both than is given, and one just inside the true gap may be missed. The edges' error also passes into the formation energies of charged states, and of those with a shallow or localised carrier."]}, "run_times": {"this_property": ["Our DFT code, r²SCAN single point (28 atoms, 24 k-points): 13 s on 4 vCPUs (AMD EPYC).", "Our DFT code, HSE06 single point with band energies (28 atoms, 3×3×3 k-mesh, bands at 1 k-point): 2.8 min on 16 vCPUs (AMD EPYC).", "Our DFT code, r²SCAN single point with band energies (28 atoms, 54 k-points, bands at 4 k-points): 26 s on 4 vCPUs (AMD EPYC).", "Our DFT code, r²SCAN DFPT Γ-point phonons, permittivity and Born charges with their ground state (28 atoms, 24 k-points, further k-points of its own for the field's response): 64 s on 16 vCPUs (AMD EPYC).", "pydefect, finite-size charge corrections, 13 runs: 2 to 3 s each on 4 vCPUs (AMD EPYC), summing to 31 s.", "Its runs, timed or not, include those on the perfect crystal, and any on an element, but not those behind its hull of competing phases."]}}